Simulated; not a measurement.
{"formula": "Cu3(PF6)F6", "space_group": "Im-3m", "property": "magnetic ground state among collinear orders", "method": {"name": "r²SCAN", "program": "dft", "known_error": "On oxides and halides that come out as metals without a U in our tests, it told rightly whether a magnet has a net moment or is an antiferromagnet in 25 of 44, and gave moments to 32 of 38 that have no magnetic order. Its competing phases and elements may have used one too. Put on one zero, their energies agreed within 0.13 meV per atom in nine of ten, but about one magnetic run in fifty ended in another state."}, "notes": ["The moments are spins alone, and a site's is that within a sphere whose radius is about 0.4 of its atom's shortest bond.", "Without a U, r²SCAN can turn an insulating oxide or halide with moments into a metal.", "r²SCAN can give a metal moments that are too large, or that the real one lacks, and can choose the wrong order."], "caution": "Some of these results are doubtful; see the notes after them.", "values": {"magnetic_order": "antiferromagnetic", "kind_of_order_is_decided_in_this_method": true, "net_moment_μB_per_formula_unit": 0.0, "site_moments_μB": {"Cu": [0.86, -0.86]}, "list_of_orders": [{"order": "the ground state's order (spins opposed in all of the Cu–Cu pairs at 3.76 Å)", "energy_meV_per_magnetic_atom": -138}, {"order": "spins opposed in 2/3 of the Cu–Cu pairs at 3.76 Å", "energy_meV_per_magnetic_atom": -89}, {"order": "parallel spins (0.6 μB on Cu)", "energy_meV_per_magnetic_atom": 0}, {"order": "no moments", "energy_meV_per_magnetic_atom": 35}]}, "structure": {"cell": {"a": 7.516}, "sites": [["Cu", "6b", 0, 0.5, 0.5], ["P", "2a", 0, 0, 0], ["F", "12d", 0.25, 0, 0.5], ["F", "12e", 0.214, 0, 0]], "relaxed_in": "r²SCAN", "starting_structure": "a calculated one from the Materials Project"}, "ground_state": {"method": "r²SCAN", "program": "dft", "energy_above_hull_meV_per_atom": 56}, "notes_on_the_results": {"notes": ["By their coarse meshes of k-points, the list's energies can be several meV off.", "Spins are opposed in all of the Cu–Cu pairs at 3.76 Å and in none at 5.31 Å. The spins form alternating (111) layers, 2.2 Å apart. The pairs that F bridges at over 140° are Cu–F–Cu at 3.76 Å (180°), all opposed.", "This is the lowest state found from five collinear starts. The list's distances and energies, per Cu, are from rougher runs with fewer k-points, on the structure relaxed from parallel spins. With the two compared states relaxed and with the full k-points, this state lies 138 meV per Cu below parallel spins.", "The ground state's Fermi level lies about 0.1 eV below a gap of about 1.2 eV, with 2 holes between them for every 32 atoms."]}}